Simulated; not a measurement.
{"formula": "Ca2MgO3", "space_group": "P-3m1", "property": "point defect", "of": {"defect": "interstitial H"}, "method": {"name": "DD-RSH-CAM supercell at one k-point, with the atoms held where r²SCAN left them after a search in PBEsol, and corrected for its size", "program": "VASP 6.6.1, with our DFT code for the band gap and the permittivities, and pydefect 0.10.1 for the correction", "known_error": "Hydrogen's levels were 0.13 eV from measured ones on average in eight semiconductors, though in wide gaps it came out deep where a shallow state is also seen."}, "notes": ["Charges from +1 to −1 were calculated, in a supercell of 54 atoms whose images lie 9.8 Å apart. There, at one mean-value k-point, away from Γ, VASP relaxed twelve defect structures with PBEsol, and then, with r²SCAN, the best at each charge that the defect held. A relaxation stops, often at its first step in the second functional, once it is predicted to gain under 4 meV more in the first or 8 meV in the second, and that gain is counted. One that runs out of steps may have up to 50 meV left. The size correction (after Kumagai and Oba) uses a static permittivity of 13.2 to 13.9 by axis.", "Only its likeliest places were calculated, so a lower one may have been missed. Only the nearest neighbours are listed, so longer bonds may be left out.", "In our tests on nine oxides of Zn, Cd or main-group metals, DD-RSH-CAM's gap was always wider than the measured one, by 0.7 eV on average. So this gap may be too wide, and levels may lie nearer one edge or both than is given.", "The remaining notes are on the crystal's structure and ground state.", "The gap in r²SCAN is typically 20 to 30% too narrow, by our tests."], "values": {"host_band_gap_eV": 7.55, "stable_charges": [1, -1], "transition_levels": [{"charges": "+1/-1", "above_valence_band_eV": 5.2, "below_conduction_band_eV": 2.34}]}, "structure": {"cell": {"a": 3.257, "c": 7.999}, "sites": [["Ca", "2d", "1/3", "2/3", 0.323], ["Mg", "1a", 0, 0, 0], ["O", "1b", 0, 0, 0.5], ["O", "2d", "1/3", "2/3", 0.8536]], "relaxed_in": "r²SCAN", "starting_structure": "a calculated one from the Open Quantum Materials Database"}, "ground_state": {"method": "r²SCAN", "program": "our DFT code", "energy_above_hull_meV_per_atom": 80, "magnetic_order": "none"}, "notes_on_the_results": {"notes": ["VASP then ran DD-RSH-CAM on three of the defect's structures and on the perfect cell, with the atoms held. Those are the states that were stable in r²SCAN or might become so, and the hybrid hasn't tested any other charge. The valence-band top is the perfect cell's highest level, moved by r²SCAN's step from its k-point to the true top, and the gap of 7.5 eV is DD-RSH-CAM's by our DFT code. DD-RSH-CAM's share of exact exchange falls from 100% at short range to 29% at long range, which is the inverse of the crystal's electronic permittivity, and is half way between at 0.3 Å.", "As the Fermi level rises through the gap, the defect's charge goes from +1 to −1. (+1/−1) lies 5.20 eV above the valence-band top and 2.34 eV below the conduction-band bottom. It takes more than one electron at once (negative U), and there the charge 0 lies 1.56 eV higher.", "Counting from the valence-band top, the study from r²SCAN's energies, in HSE06's gap of 5.7 eV, has (+1/−1) at 3.91 eV. That puts (+1/−1) 1.82 eV below HSE06's conduction-band bottom.", "At a charge of +1, it has 1 O at 1.00 Å. At a charge of −1, it has 1 Mg at 1.79 Å and 3 Ca at 1.96 to 1.98 Å."]}, "run_times": {"this_property": ["Our DFT code, r²SCAN DFPT permittivity and Born charges with their ground state (6 atoms, 144 k-points, further k-points of its own for the field's response): 7 s on 4 vCPUs (Intel Xeon 6975P-C).", "Our DFT code, RPA@r²SCAN dielectric matrix at one q-point with its ground state (6 atoms, 9 k-points, 660 empty bands, 150 eV screening cutoff): 5 s on 4 vCPUs (AMD EPYC).", "Our DFT code, DD-RSH-CAM single point (6 atoms, 72 k-points): 11 s on 16 vCPUs (AMD EPYC).", "Our DFT code, DD-RSH-CAM's screened stand-in single point with band energies (6 atoms, 72 k-points, bands at 1 k-point): 7 s on 16 vCPUs (Intel Xeon).", "Our DFT code, r²SCAN single point (6 atoms, 144 k-points): 2 s on 4 vCPUs (Intel Xeon 6975P-C).", "Our DFT code, HSE06 single point with band energies (6 atoms, 72 k-points, bands at 1 k-point): 7 s on 16 vCPUs (AMD EPYC).", "Our DFT code, r²SCAN single point with band energies (6 atoms, 243 k-points, bands at 4 k-points): 4 s on 4 vCPUs (Intel Xeon 6975P-C).", "Our DFT code, r²SCAN DFPT Γ-point phonons, permittivity and Born charges with their ground state (6 atoms, 144 k-points, further k-points of its own for the field's response): 19 s on 4 vCPUs (AMD EPYC).", "pydefect, finite-size charge corrections, 14 runs: 2 to 3 s each on 4 vCPUs (Intel Xeon), summing to 35 s.", "Its runs, timed or not, include those on the perfect crystal, and the semilocal search for the defect's structures."]}}